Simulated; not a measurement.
{"formula": "La2O3", "space_group": "Ia-3", "property": "a dopant's or impurity's charge states, levels and formation energy", "of": {"defect": "Si on La's site", "site": ["La", "24d", 0.2789, 0, 0.25]}, "series": ["Guests on La's site in La2O3 (Ia-3)", "Si on La's site in different crystals"], "results": {"r²SCAN": {"method": {"name": "r²SCAN supercell at one k-point, searched from several starting structures in PBEsol, corrected for its size, and set against HSE06's band edges, with the energies of the states that are stable or nearly so from a larger supercell of 160 atoms", "program": "VASP 6.6.1 for the supercells and the alignment of the band edges, and our DFT code for the host's permittivities, gap in HSE06 and competing phases, with our own scripts for the search, the relaxations and the size correction", "known_error": "As it's run here, 16 levels of single donors were 0.12 eV from measured ones on average, or 39% of their mean depth. It gave no value for 4 more, which may be the harder ones. The tests of the method as it's run here weren't blind: the calculation, and our rules for which values count, were refined after results on those cases had been seen, though nothing was fitted to them. With earlier builds and no larger supercell, a blind test missed our pass mark on 20 donors, whose depths were 0.15 eV from measured ones on average (75% of the mean depth). Formation energies were checked only for 8 interstitial 3d metals in Si, and were 0.43 eV (16%) from measured ones on average, and mostly too low.", "formation_energies": "They are VASP's, all lowered by 0.16 eV, which is our DFT code's difference from it on single points at a charge of +1, each with its own elements. That is because VASP's PAW files here are lighter."}, "values": {"host_band_gap_in_HSE06_eV": 4.92, "stable_charges": null, "transition_levels": [{"charges": "+1/0", "above_valence_band_eV": null, "below_conduction_band_eV": null}], "formation_energy_with_fermi_level_at_valence_band_top_eV": {"+1": -1.17, "0": null}, "formation_energy_with_fermi_level_in_mid_gap_eV": 1.29, "growth_for_these_energies": {"favours_the_defect": "most", "chemical_potentials_from_elements_at_0_K_eV": {"Si": -0.28, "La": -1.54}, "in_equilibrium_with": ["solid La₆Si₁₁ (structure by analogy)", "solid La₄SiO₈ (structure by analogy)"]}}, "bader_charges": {"method": "Bader's partition of r²SCAN's density in our DFT code, on VASP's structures and spins, in units of e. They are usually much smaller than formal charges.", "by_the_cell's_charge": {"+1": {"guest": 3.27, "atom_that_it_replaces": 2.1, "nearest_neighbours": [{"element": "O", "count": 4, "mean_charge": -1.6, "in_the_perfect_crystal": -1.4}]}, "−1": {"guest": 1.78, "atom_that_it_replaces": 2.1, "nearest_neighbours": [{"element": "O", "count": 3, "mean_charge": -1.57, "in_the_perfect_crystal": -1.4}]}}}, "second_code": {"method": "Our DFT code repeated the stable states in r²SCAN as single points on VASP's structures and spins, with its own PAW files and its own energies of the elements. It then searched each for a lower electronic state, with the spin free and the atoms held. The structures, the band edges, any change in a larger supercell and any hydrogen-like estimate are taken from the first calculation, so those aren't checked.", "formation_energy_from_the_elements_in_mid_gap": {"VASP_eV": 2.72, "dft_eV": 2.56, "difference_as_percent": -6.0}, "search_by_charge": {"+1": "It found no state more than 0.05 eV lower.", "−1": "It found no state more than 0.05 eV lower."}}}, "HSE06": {"method": {"name": "HSE06 supercell at one k-point, with the atoms relaxed from where r²SCAN left them after a search in PBEsol, and corrected for its size, with r²SCAN's changes of energy in a larger supercell of 160 atoms", "program": "Our DFT code, after the semilocal runs in VASP 6.6.1, with our own scripts for the search, the relaxations and the size correction", "known_error": "As it's run here, 19 levels of single donors were 0.10 eV from measured ones on average, or 32% of their mean depth. It gave no value for 1 more, which may be the harder ones. The tests of the method as it's run here weren't blind: the calculation, and our rules for which values count, were refined after results on those cases had been seen, though nothing was fitted to them. With an earlier build of VASP, no larger supercell and the atoms held, a blind test missed our pass mark on 20 donors, whose depths were 0.13 eV from measured ones on average (59% of the mean depth)."}, "values": {"host_band_gap_eV": 4.94, "stable_charges": null, "transition_levels": [{"charges": "+1/-1", "above_valence_band_eV": null, "below_conduction_band_eV": null}]}}, "DD-RSH-CAM": {"method": {"name": "DD-RSH-CAM supercell at one k-point, with the atoms relaxed from where r²SCAN left them after a search in PBEsol, and corrected for its size, with r²SCAN's changes of energy in a larger supercell of 160 atoms", "program": "Our DFT code, after the semilocal runs in VASP 6.6.1, with our own scripts for the search, the relaxations and the size correction", "known_error": "As it's run here, 20 levels of single donors were 0.15 eV from measured ones on average, or 50% of their mean depth, and mostly too deep. The tests of the method as it's run here weren't blind: the calculation, and our rules for which values count, were refined after results on those cases had been seen, though nothing was fitted to them. With an earlier build of VASP, no larger supercell and the atoms held, a blind test missed our pass mark on 17 donors, whose depths were 0.19 eV from measured ones on average (79% of the mean depth)."}, "values": {"host_band_gap_eV": 6.22, "stable_charges": null, "transition_levels": [{"charges": "+1/-1", "above_valence_band_eV": null, "below_conduction_band_eV": null}]}}}, "agreement": "No functional gave this defect settled charges or levels, so there are none to compare.", "formation_energy_from_the_elements_in_mid_gap": {"about": "The guest comes from its element at 0 K, and any atom that it replaces returns to its own, so no compound limits their chemical potentials. The Fermi level is in the middle of HSE06's gap, and each method has its own lowest charge there. The elements have r²SCAN's structures and magnetic orders in each method, but for weak moments and moves worth under 0.05 eV, and any change that r²SCAN found in a larger supercell is added in each. Unless it's noted otherwise, the r²SCAN and rev-vdW-DF2 values are VASP's, shifted by our DFT code's difference from it on single points in r²SCAN. The HSE06 value comes from the same code and supercells as its levels, with no dispersion forces. The rev-vdW-DF2 value comes from single points in VASP on r²SCAN's structures and spins, at each charge within 0.5 eV of the lowest in r²SCAN. HSE06's and rev-vdW-DF2's formation energies haven't been checked against measurements. HSE06's value rests on elemental La, and a hybrid is poorly suited to a metal with partly filled d bands.", "r²SCAN": {"program": "VASP, shifted towards our DFT code", "charge": 1, "energy_eV": 2.56}, "HSE06": {"program": "our DFT code", "charge": 1, "energy_eV": 2.53, "by_charge_with_fermi_level_at_valence_band_top_eV": {"+1": 0.06}}, "rev-vdW-DF2": {"program": "VASP, shifted towards our DFT code", "charge": 1, "energy_eV": 2.75}, "agreement": {"on_the_sign": "they agree", "spread_eV": 0.22, "spread_as_percent_of_the_mean_size": 8}}, "explaining_quantities": {"about": "These are for the first supercell, and the charges that came out stable, except those whose energy is only an estimate. Each functional relaxes from the last one's structure, and stops once it's predicted to gain under 8 meV more (16 in r²SCAN, after its first step), so distances may be a few hundredths of an Å off its own minimum, or still the last one's. One k-point can split bonds that should be equal, by as much as 6% for a soft centre in a narrow gap, and so a splitting of that size doesn't show a real distortion. A guest's move off its site may be false too. Orbitals are Kohn–Sham ones at the supercell's one k-point, which misses the band edges, and count from that functional's own valence-band top with no correction for the cell's charge, so they aren't transition levels. The nearest atoms needn't all be bonded.", "host_band_edges_on_r²SCAN's_structure_with_the_mean_potentials_aligned": {"r²SCAN": {"valence_band_top_eV": 0.0, "conduction_band_bottom_eV": 3.9}, "HSE06": {"valence_band_top_eV": -0.68, "conduction_band_bottom_eV": 4.25}}, "host_static_permittivity_in_r²SCAN_principal_values": [17.3, 17.3, 17.3], "r²SCAN": {"moments_and_shares": "within VASP's atomic spheres", "nearest_atoms_of_the_replaced_atom_Å": {"O": [2.42, 2.42, 2.42, 2.42, 2.5, 2.5]}, "by_charge": {"+1": {"is_settled": false, "nearest_atoms_Å": {"O": [1.68, 1.68, 1.7, 1.7, 3.37, 3.37]}, "guest_off_its_site_Å": 0.38, "largest_move_of_a_host_atom_Å": 0.91, "the_cell's_moment_μB": 0, "highest_filled_orbital": {"eV": 0.07, "percent_on_the_guest": 0}, "lowest_empty_orbital": {"eV": 4.07, "percent_on_the_guest": 0}}, "-1": {"is_settled": false, "nearest_atoms_Å": {"O": [1.75, 1.77, 1.82, 3.34], "La": [3.28, 3.33]}, "guest_off_its_site_Å": 0.71, "largest_move_of_a_host_atom_Å": 0.89, "the_cell's_moment_μB": 0, "highest_filled_orbital": {"eV": 2.44, "percent_on_the_guest": 41}, "lowest_empty_orbital": {"eV": 4.19, "percent_on_the_guest": 1}}}}, "HSE06": {"moments_and_shares": "Hirshfeld's and Voronoi's, in our DFT code", "nearest_atoms_of_the_replaced_atom_Å": {"O": [2.42, 2.42, 2.42, 2.43, 2.5, 2.5]}, "by_charge": {"+1": {"is_settled": false, "nearest_atoms_Å": {"O": [1.67, 1.67, 1.7, 1.7, 3.38, 3.38]}, "guest_off_its_site_Å": 0.38, "largest_move_of_a_host_atom_Å": 0.92, "the_cell's_moment_μB": 0, "highest_filled_orbital": {"eV": 0.07, "percent_on_the_guest": 0}, "lowest_empty_orbital": {"eV": 5.14, "percent_on_the_guest": 0}}, "-1": {"is_settled": false, "nearest_atoms_Å": {"O": [1.75, 1.76, 1.81, 3.4], "La": [3.25, 3.3]}, "guest_off_its_site_Å": 0.75, "largest_move_of_a_host_atom_Å": 0.89, "the_cell's_moment_μB": 0, "highest_filled_orbital": {"eV": 2.82, "percent_on_the_guest": 53}, "lowest_empty_orbital": {"eV": 5.27, "percent_on_the_guest": 1}}}}, "DD-RSH-CAM": {"moments_and_shares": "Hirshfeld's and Voronoi's, in our DFT code", "nearest_atoms_of_the_replaced_atom_Å": {"O": [2.41, 2.41, 2.43, 2.43, 2.49, 2.49]}, "by_charge": {"+1": {"is_settled": false, "nearest_atoms_Å": {"O": [1.66, 1.66, 1.68, 1.68, 3.38, 3.38]}, "guest_off_its_site_Å": 0.39, "largest_move_of_a_host_atom_Å": 0.94, "the_cell's_moment_μB": 0, "highest_filled_orbital": {"eV": 0.08, "percent_on_the_guest": 0}, "lowest_empty_orbital": {"eV": 6.44, "percent_on_the_guest": 0}}, "-1": {"is_settled": false, "nearest_atoms_Å": {"O": [1.72, 1.73, 1.77, 3.5], "La": [3.21, 3.27]}, "guest_off_its_site_Å": 0.82, "largest_move_of_a_host_atom_Å": 0.92, "the_cell's_moment_μB": 0, "highest_filled_orbital": {"eV": 3.39, "percent_on_the_guest": 55}, "lowest_empty_orbital": {"eV": 6.56, "percent_on_the_guest": 1}}}}}, "structure": {"host": {"relaxed_in": "r²SCAN", "relaxed_by": "our DFT code", "cell": {"a": 11.379}, "sites": [["La", "8a", 0, 0, 0], ["La", "24d", 0.2789, 0, 0.25], ["O", "48e", 0.102, 0.1393, 0.6285]], "starting_structure": "a calculated one from the Materials Project"}, "defect_in_r²SCAN": {"supercell_vectors_Å": [[0.0, 0.0, -11.379], [0.0, 11.379, 0.0], [11.379, 0.0, 0.0]], "the_16_nearest_atoms_from_the_guest_by_charge_Å": {"+1, not settled": [["O", 0.89, -1.0, 1.02], ["O", 0.89, 1.0, -1.02], ["O", -1.02, 0.94, 0.97], ["O", -1.02, -0.94, -0.97], ["O", 2.1, -1.97, -1.75], ["O", 2.11, 1.97, 1.76], ["La", 0.13, -2.51, -2.84], ["La", 0.13, 2.52, 2.84], ["La", -2.74, 0.07, -2.82], ["La", -2.75, -0.06, 2.83], ["La", -2.74, -2.82, -0.3], ["La", -2.74, 2.83, 0.31], ["La", 2.88, -2.79, 0.24], ["La", 2.88, 2.8, -0.23], ["La", 2.89, -0.07, -2.81], ["La", 2.89, 0.08, 2.82]], "-1, not settled": [["O", -1.47, 0.6, 0.74], ["O", 0.52, -1.36, 1.0], ["O", 1.12, 1.23, 0.75], ["La", -0.42, 2.27, 2.33], ["La", 2.43, -0.27, 2.26], ["O", -2.02, -1.68, -2.06], ["O", 1.31, 1.57, -2.96], ["La", 2.36, 2.49, -1.08], ["O", 1.6, -2.28, -2.34], ["La", -3.23, -0.37, 2.22], ["La", 2.42, -3.1, -0.39], ["La", -0.46, -3.41, 2.17], ["O", 0.98, 0.93, 3.84], ["La", -3.19, 2.5, -0.31], ["O", 3.83, -1.43, 0.65], ["O", -1.69, -1.78, 3.4]]}}}, "notes": {"on all the methods": ["Charges from +1 to −1 were calculated, in a supercell of 80 atoms whose images lie 11.4 Å apart. There, at one mean-value k-point, away from Γ, VASP relaxed 66 defect structures with PBEsol, and then, with r²SCAN, the best at each charge that the defect held. A relaxation stops, often at its first step in the second functional, once it is predicted to gain under 4 meV more in the first or 8 meV in the second (16 after its first step), and that gain is counted. One that runs out of steps may have up to 50 meV left. The size correction (after Kumagai and Oba) uses a static permittivity of 17.3. Of the structures in PBEsol, 36 began from random distortions on the reported site, at charges of +1, 0 and −1. Where PBEsol left other forms near the best there, the lowest few were relaxed in r²SCAN too. Last, four in PBEsol began from the best structure of a nearby charge. That stage found no clearly lower state that is counted. Each of two sites of La had its own search through the charges. The numbers here are for the site La2, on which the defect costs least in PBEsol at a charge of +1.", "Much of the conduction-band bottom lies on La, whose 4f levels r²SCAN misplaces, so the defect's levels are less sure than usual.", "The levels on the other site are only for information, and are from r²SCAN's energies in the first supercell, counted from HSE06's valence-band top. On La1 it costs 0.37 eV more in mid-gap, and has (+1/0) at 4.14 eV; (0/−1) at 4.26 eV.", "Only the nearest neighbours are listed, so longer bonds may be left out.", "An element's sites are numbered in the order in which the structure lists them.", "Every value leaves out spin–orbit coupling, which in r²SCAN hardly changes the host's gap.", "The host was relaxed with its symmetry kept. On a coarser k-mesh that both codes took, VASP's gap with the supercell's PAW files differs from our DFT code's in HSE06 by +0.018 eV (+0.4%), and in DD-RSH-CAM by −0.001 eV (+0.0%).", "DD-RSH-CAM's share of exact exchange comes from the electronic permittivity in r²SCAN, and wasn't made self-consistent. Fitted to the screening in the random-phase approximation on r²SCAN's bands, its inverse range is 1.35 Å⁻¹.", "The search can still miss a lower structure. In 91 settled defects of a random sample, twelve further random starting structures at each charge that they held lowered the least energy at some Fermi level by over 0.1 eV in 11, in r²SCAN's first supercell. The median of those falls was 0.4 eV (17% of the gap), and the largest 1.9 eV. Counting unstable charges too, 27 of 424 states fell by over 0.1 eV. This record's values include no such further random structures.", "To scale any error here, 0.1 eV is 2% of this crystal's gap in HSE06. The tests and other runs of ours that the methods' notes cite mostly used earlier builds of the programs."], "on r²SCAN": ["Aligned by the mean electrostatic potential, HSE06's valence-band top lies 0.67 eV below r²SCAN's, and its conduction-band bottom 0.35 eV above r²SCAN's, whose gap is 3.90 eV with the supercell's settings. Unless it is said below, a deep level stays put while those edges move, so its depth changes by that edge's shift.", "With r²SCAN, VASP also relaxed the states that are stable or nearly so in a larger supercell, of 160 atoms whose images lie 16.1 Å apart, and corrected them likewise. That changed their energies by −0.01 eV at +1 and +0.01 eV at −1. The results include those changes, while the structures are the first cell's. Any other charge takes the change of the nearest one that was repeated. Counting from the valence-band top, the first cell alone gave (+1/−1) unsettled at 4.50 eV.", "The level (+1/0) isn't settled: at a charge of 0, the search for a trapped electron found, as its lowest, one that has at most a quarter of its orbital on any one atom, and whose depth this method can't give. Such a carrier can still be a small polaron that one atom shares with its neighbours. By r²SCAN or r²SCAN+rVV10, with the self-interaction taken out, most that we examined had over two thirds of their orbital on seven atoms. Whatever that state's energy, the charges +1 and −1 cross 4.51 eV above the valence-band top and 0.42 eV below the conduction-band bottom, so the donor level is at least that deep.", "At a charge of +1, it has 4 O at 1.69 Å, where La had 6 O at 2.42 to 2.50 Å (of which 2 O are now 3.37 Å away), and lies 0.4 Å off the site, and 2 O atoms have moved 0.9 Å towards the defect's site. At a charge of −1, it has 3 O at 1.75 to 1.82 Å, where La had 6 O at 2.42 to 2.50 Å (of which 3 O are now 3.34 to 3.64 Å away), and lies 0.7 Å off the site, and one O atom has moved 0.9 Å away from the defect's site.", "These further numbers aren't settled. A state at a charge of 0 isn't counted, since a carrier might trap itself more deeply. If it is counted, then by r²SCAN's own states, at +1, 0 and −1, (+1/0) lies 0.61 eV below the conduction-band bottom, and (0/−1) lies 0.22 eV below the conduction-band bottom. At a charge of 0 the search for a trapped electron found one that is bound by 0.68 eV, but only 25% of it lies on its leading atom. The distortion that traps the electron costs 0.83 eV, so that its light would peak at 3.42 eV.", "Whether a charge more negative than 0 is stable isn't known, since that turns on an energy that this method can't give.", "These numbers aren't settled, and are only for information. The charges that came out stable are +1 and −1. With the Fermi level at the valence-band top, the formation energy came out at 3.73 eV or less at a charge of 0 and 7.85 eV at −1. A bound isn't a run's energy, but that of the next charge with a weakly bound carrier added. Counted from the valence-band top, the runs put the level (+1/−1) at 4.51 eV.", "O₂ is taken as no richer than at 1000 K and 1 bar, and all else is at 0 K. With the Fermi level less than 1.17 eV above the valence-band top its energy is below zero, so it would form until it had pushed the Fermi level back.", "HSE06 often makes so wide a gap too narrow, by a few tenths of an eV or, in the widest, by over 2 eV, so levels may lie further from one edge or both than is given, and one just inside the true gap may be missed. The edges' error also passes into the formation energies of charged states, and of those with a shallow or localised carrier.", "The chemical potentials rest on energies at 0 K in r²SCAN, by our DFT code, of the elements, the host and any competing phases, each relaxed within its symmetry and searched for lower magnetic states in small cells. Those phases were picked from lists of known and predicted crystals by earlier calculations and learned potentials' estimates, so one may have been missed. Unmeasured cells that seem to be only the host with a little of the guest weren't counted.", "The potentials depend on a compound of which our lists have no measured structure. If it isn't really so stable, the defect would usually cost less."], "on HSE06": ["Our DFT code then relaxed the perfect cell and three of the defect's structures in HSE06, on the same lattice. The perfect cell's atoms moved by up to 0.01 Å, which gained 0.01 eV, and the defect's structures were given the same moves beforehand. The valence-band top and the gap of 4.94 eV are HSE06's by our DFT code for the crystal's own cell, whose atoms were relaxed likewise, but on a k-mesh and with its symmetry kept. That widened the gap by 0.02 eV.", "At each structure's end our DFT code searched for a lower electronic state, with the net spin free. The atoms were held in that search, so it can miss a state that is lower only once they have moved. For the states that count it found none more than 0.03 eV lower.", "With r²SCAN, VASP also relaxed the states that are stable or nearly so in a larger supercell, of 160 atoms whose images lie 16.1 Å apart, and corrected them likewise. That changed their energies by −0.01 eV at +1 and +0.01 eV at −1. HSE06 wasn't run in that cell, and its energies at those charges are given the same changes. Any other charge takes the change of the nearest one that was repeated.", "As the Fermi level rises through the gap, the defect's charge seems to go from +1 to −1. (+1/−1) isn't settled: at a charge of 0, the search for a trapped electron found, as its lowest, one that has at most a quarter of its orbital on any one atom, and whose depth this method can't give. Such a carrier can still be a small polaron that one atom shares with its neighbours. By r²SCAN or r²SCAN+rVV10, with the self-interaction taken out, most that we examined had over two thirds of their orbital on seven atoms. Whatever that state's energy, the charges +1 and −1 cross 4.52 eV above the valence-band top and 0.43 eV below the conduction-band bottom, so the donor level is at least that deep. The charge of −1 may not be stable at all, since the state at a charge of 0 may lie lower.", "Counting from the valence-band top, the study from r²SCAN's energies, in HSE06's gap of 4.92 eV on r²SCAN's structure, has (+1/−1) unsettled at 4.51 eV. Not all of that study's levels are settled.", "At a charge of +1, it has 4 O at 1.68 Å, where La had 6 O at 2.42 to 2.50 Å (of which 2 O are now 3.38 Å away), and lies 0.4 Å off the site, and 2 O atoms have moved 0.9 Å towards the defect's site. At a charge of −1, it has 3 O at 1.75 to 1.81 Å, where La had 6 O at 2.42 to 2.50 Å (of which 3 O are now 3.40 to 3.63 Å away), and lies 0.8 Å off the site, and one O atom has moved 0.9 Å away from the defect's site.", "The defect's own relaxation in HSE06 gained 0.02 eV at +1 and 0.02 eV at −1.", "These further numbers aren't settled. A state at a charge of 0 isn't counted, since a carrier is held only weakly or loosely, and a distortion that wasn't calculated might trap it. If it is counted, then by HSE06's own states, at +1, 0 and −1, (+1/0) lies 0.53 eV below the conduction-band bottom, and (0/−1) lies 0.32 eV below the conduction-band bottom.", "HSE06 often makes so wide a gap too narrow, by a few tenths of an eV or, in the widest, by over 2 eV, so levels may lie further from one edge or both than is given, and one just inside the true gap may be missed."], "on DD-RSH-CAM": ["Our DFT code then relaxed the perfect cell and three of the defect's structures in DD-RSH-CAM, on the same lattice. The perfect cell's atoms moved by up to 0.01 Å, which gained 0.02 eV, and the defect's structures were given the same moves beforehand. The valence-band top and the gap of 6.22 eV are DD-RSH-CAM's by our DFT code for the crystal's own cell, whose atoms were relaxed likewise, but on a k-mesh and with its symmetry kept. That widened the gap by 0.03 eV. DD-RSH-CAM's share of exact exchange falls from 100% at short range to 25% at long range, which is the inverse of the crystal's electronic permittivity, and is half way between at 0.4 Å.", "At each structure's end our DFT code searched for a lower electronic state, with the net spin free. The atoms were held in that search, so it can miss a state that is lower only once they have moved. For the states that count it found none more than 0.03 eV lower.", "With r²SCAN, VASP also relaxed the states that are stable or nearly so in a larger supercell, of 160 atoms whose images lie 16.1 Å apart, and corrected them likewise. That changed their energies by −0.01 eV at +1 and +0.01 eV at −1. DD-RSH-CAM wasn't run in that cell, and its energies at those charges are given the same changes. Any other charge takes the change of the nearest one that was repeated.", "As the Fermi level rises through the gap, the defect's charge seems to go from +1 to −1. (+1/−1) isn't settled: at a charge of 0, the search for a trapped electron found, as its lowest, one that has at most a quarter of its orbital on any one atom, and whose depth this method can't give. Such a carrier can still be a small polaron that one atom shares with its neighbours. By r²SCAN or r²SCAN+rVV10, with the self-interaction taken out, most that we examined had over two thirds of their orbital on seven atoms. Whatever that state's energy, the charges +1 and −1 cross 5.46 eV above the valence-band top and 0.76 eV below the conduction-band bottom, so the donor level is at least that deep. The charge of −1 may not be stable at all, since the state at a charge of 0 may lie lower.", "Counting from the valence-band top, the study from r²SCAN's energies, in HSE06's gap of 4.9 eV, has (+1/−1) unsettled at 4.51 eV. Not all of that study's levels are settled.", "At a charge of +1, it has 4 O at 1.67 Å, where La had 6 O at 2.41 to 2.49 Å (of which 2 O are now 3.38 Å away), and lies 0.4 Å off the site, and 2 O atoms have moved 0.9 Å towards the defect's site. At a charge of −1, it has 3 O at 1.72 to 1.77 Å, where La had 6 O at 2.41 to 2.49 Å (of which 3 O are now 3.50 to 3.70 Å away), and lies 0.8 Å off the site, and one O atom has moved 0.9 Å away from the defect's site.", "The defect's own relaxation in DD-RSH-CAM gained 0.08 eV at +1 and 0.09 eV at −1.", "These further numbers aren't settled. A state at a charge of 0 isn't counted, since a carrier is held only weakly or loosely, and a distortion that wasn't calculated might trap it. If it is counted, then by DD-RSH-CAM's own states, at +1, 0 and −1, (+1/0) lies 0.91 eV below the conduction-band bottom, and (0/−1) lies 0.60 eV below the conduction-band bottom.", "In our tests on oxides of Zn, Cd or main-group metals, DD-RSH-CAM's gap was usually wider than the measured one, in nine of them by 0.7 eV on average. So this gap may be too wide, and levels may lie nearer one edge or both than is given."]}, "run_times": ["HSE06 single point, with a search for lower states, in our DFT code (80 atoms): 20 s on one H100.", "HSE06 relaxation, with a search for lower states, in our DFT code (80 atoms): 20 s on one H100.", "HSE06 band edges of the host in our DFT code (40 atoms): 65 s on 16 vCPUs (Intel Xeon).", "HSE06 relaxation of the host's own cell in our DFT code (40 atoms): 213 s on 8 vCPUs (Intel Xeon).", "HSE06 band edges of the host in our DFT code (40 atoms): 107 s on 8 vCPUs (AMD EPYC).", "HSE06 relaxation, with a search for lower states, in our DFT code, 3 runs (80 atoms): 1,350 to 5,058 s each on 8 vCPUs (Intel Xeon).", "DD-RSH-CAM single point, with a search for lower states, in our DFT code (80 atoms): 868 s on 8 vCPUs (AMD EPYC).", "DD-RSH-CAM relaxation, with a search for lower states, in our DFT code, 4 runs (80 atoms): 792 to 5,221 s each on 8 vCPUs (AMD EPYC, Intel Xeon).", "DD-RSH-CAM band edges of the host in our DFT code (40 atoms): 56 s on 16 vCPUs (AMD EPYC).", "DD-RSH-CAM relaxation of the host's own cell in our DFT code (40 atoms): 200 s on 8 vCPUs (AMD EPYC).", "DD-RSH-CAM band edges of the host in our DFT code (40 atoms): 292 s on 8 vCPUs (Intel Xeon).", "HSE06 single point of a reference in our DFT code, 2 runs (2 to 4 atoms): 11 to 67 s each on 8 vCPUs (AMD EPYC).", "r²SCAN single point, with a search for lower states, in our DFT code, 3 runs (80 atoms): 114 to 261 s each on 8 vCPUs (AMD EPYC, Intel Xeon).", "r²SCAN single point of a reference in our DFT code, 2 runs (2 to 4 atoms): 3 to 5 s each on 8 vCPUs (AMD EPYC)."]}